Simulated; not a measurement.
{"formula": "Au9InSn2", "space_group": "P-1", "property": "Mössbauer parameters", "of": {"nucleus": "197Au"}, "method": {"name": "r²SCAN", "program": "dft", "known_error": "Those of linear gold(I) were 11 to 38% too small, and those of square-planar gold(III) up to 1.9 mm/s off, most of all where the measured one is near zero."}, "notes": ["Spin–orbit coupling is left out, which can move the gradients at and beside Au, In and Sn. In our tests it moved some heavy elements' by next to nothing, and Bi's in Bi₂Se₃ by over half.", "Where the asymmetry is near 1, the signs and Vzz's axis say little."], "caution": "Some of these results are doubtful; see the notes after them.", "structure": {"cell": {"a": 5.804, "b": 6.849, "c": 7.184, "alpha": 104.27, "beta": 110.77, "gamma": 106.3}, "sites": [["Au", "1a", 0, 0, 0], ["Au", "2i", 0.016, 0.3023, 0.3676], ["Au", "2i", 0.1686, 0.1691, 0.7203], ["Au", "2i", 0.2481, 0.5847, 0.9921], ["Au", "2i", 0.4748, 0.3865, 0.2734], ["In", "1d", 0.5, 0, 0], ["Sn", "2i", 0.3094, 0.7636, 0.4037]], "relaxed_in": "r²SCAN", "starting_structure": "a calculated one from the Alexandria database"}, "values": {"sites": {"Au1": {"isomer_shift_mm_per_s": null, "quadrupole_splitting_mm_per_s": 2.1, "Vzz_1e21_V_per_m2": 19.7, "asymmetry": 0.2, "Vzz_axis": "at 85° to its shortest bond (to Au)"}, "Au2": {"isomer_shift_mm_per_s": null, "quadrupole_splitting_mm_per_s": -0.65, "Vzz_1e21_V_per_m2": -5.38, "asymmetry": 0.94, "Vzz_axis": "at 45° to its shortest bond (to Au)"}, "Au3": {"isomer_shift_mm_per_s": null, "quadrupole_splitting_mm_per_s": 1.38, "Vzz_1e21_V_per_m2": 12.9, "asymmetry": 0.15, "Vzz_axis": "at 33° to its shortest bond (to Sn)"}, "Au4": {"isomer_shift_mm_per_s": null, "quadrupole_splitting_mm_per_s": 0.47, "Vzz_1e21_V_per_m2": 4.01, "asymmetry": 0.8, "Vzz_axis": "at 68° to its shortest bond (to Sn)"}, "Au5": {"isomer_shift_mm_per_s": null, "quadrupole_splitting_mm_per_s": 0.86, "Vzz_1e21_V_per_m2": 7.27, "asymmetry": 0.86, "Vzz_axis": "towards a neighbouring Sn"}}}, "ground_state": {"method": "r²SCAN", "program": "dft", "energy_above_hull_meV_per_atom": 48, "magnetic_order": "none"}, "notes_on_the_results": {"notes": ["The parameters are for atoms at rest. Velocities are for the γ ray of 77.3 keV. The splitting has the sign of eQVzz, for the ground level's tabulated quadrupole moment Q of +547 mb (Stone, IAEA, INDC(NDS)-0833, 2021). A site's number counts its element's sites in the structure's order.", "At Au1 the isomer shift comes out as +0.38 mm/s.", "At Au2 the isomer shift comes out as +0.24 mm/s.", "At Au3 the isomer shift comes out as +0.65 mm/s.", "At Au4 the isomer shift comes out as +1.21 mm/s.", "At Au4, a coarser mesh of k-points changes the quadrupole splitting by 0.03 mm/s.", "At Au5 the isomer shift comes out as +0.47 mm/s.", "At Au5, a coarser mesh of k-points changes the quadrupole splitting by 0.06 mm/s.", "By Löwdin's projections in the DFT code, Au1's d orbitals hold 9.75 electrons, and dxy + dx²−y² − (dxz + dyz)/2 − dz² is −0.04, with z along the axis of Vzz; Au3's d orbitals hold 9.74 electrons, and dxy + dx²−y² − (dxz + dyz)/2 − dz² is +0.01, with z along the axis of Vzz; Au5's d orbitals hold 9.72 electrons, and dxy + dx²−y² − (dxz + dyz)/2 − dz² is +0.01, with z along the axis of Vzz. These counts move charge from anions to cations, so they compare only between sites with like neighbours, and to about 0.03 electron. A positive imbalance makes Vzz more positive, but uneven p orbitals, which aren't counted, often outweigh it.", "The isomer shift is against a source in Pt, from the density at the nucleus by a straight line that is fitted to the measured shifts of 12 sites. It misses those by nearly a fifth of their range, so the shift isn't given as a value."]}, "run_times": {"this_property": ["r²SCAN single point with electric field gradients (12 atoms, 891 k-points): 1.8 min on 16 vCPUs (Intel Xeon).", "r²SCAN single point with electric field gradients on a coarser k-mesh as a check (12 atoms, 420 k-points): 40 s on 16 vCPUs (Intel Xeon).", "r²SCAN single point (12 atoms, 420 k-points): 63 s on 16 vCPUs (Intel Xeon).", "Together these used 56 vCPU-minutes."]}}